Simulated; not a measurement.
{"film": "amorphous In–Ga–Zn oxide (In:Ga:Zn = 2:1:1)", "defect": "an oxygen vacancy", "series": "Oxygen vacancies in amorphous In–Ga–Zn oxide (In:Ga:Zn = 2:1:1), from site to site", "method": "Plane-wave PAW DFT in our DFT code, at the one k-point (¼, ¼, ¼) and at the film's own fixed lattice. r²SCAN found the structures, with the middle of a smooth cutoff at 330 eV in the searches and then at 540 eV. HSE06, DD-PBE0 and HISS are single points at those structures, at 510 eV. DD-PBE0 has 1/ε∞ = 0.267 of exact exchange, by the film's calculated ε∞, and HISS is a double range-separated hybrid. An even number of electrons was relaxed without spin, and then tested for a lower magnetic state in r²SCAN, but in the hybrids only at saddles with a narrow gap. \"HSE06, relaxed\" is no single point, but has each structure converged again in HSE06. At each charge DFT relaxed starting structures about the site, and for a full shell that stayed there a learned potential proposed more. The lowest form at the site was taken, which needn't be the lowest in the cell. Where hops were searched, it then settled, step by step, into any lower minimum that it reaches with its electrons kept, either over less than 0.2 eV or, if that minimum is no hop away, by a way no higher than its lowest hop. Values are for the settled form unless they say otherwise. A vacancy lies at that O site of the perfect film which is left over when all O are matched to those by the least movement, so it can move while trapped electrons stay on some of the same metals. An ionised one often settles at another site, and its main level then includes that move. Annealing, which wasn't done, would let an ionised one find lower sites and the glass close up further about it, and so raise its levels. A formation energy has the Fermi level at the conduction edge, counts O from ½O₂ and H from ½H₂ at rest, and has Kumagai and Oba's correction for a charge's images. A level (q/q′) is the Fermi level at which those charges tie. Levels are counted from the same method's conduction edge in the perfect cell, with its atoms at rest, so a negative one is in the gap and a positive one in the band. That edge is at Γ, from a 2×2×2 mesh. Electrons that spread over more than a quarter of the atoms are the band's, and give no value. Atoms' shares and charges, lengths and harmonic wavenumbers are r²SCAN's. A free energy adds the ideal gas and three modes for each atom that comes or goes, and no other change in the film's vibrations or edges. To see whether the glass itself had relaxed, each full shell's form was undone, with any missing O put back in the best of up to 25 holes. A form one hop away wasn't, and may include such a gain. It's the end of one of the lowest few hops, and others may end lower. In, Ga and Zn count as bonded to O within 2.65, 2.35 and 2.5 Å, and to H within 2.45, 2.2 and 2.25. A bond to O is broken or made if it passes that by 0.15 Å on both sides. Coordinates are in Å from the O, the vacant site, the H or the middle of two H.", "film's_making": "The film is modelled by 8 cubic, periodic and stoichiometric cells of 171 atoms, with no surface and no hydrogen of their own. A learned potential cooled each from a melt, at 10 K/ps from 1,900 to 700 K, at no pressure. r²SCAN relaxed the cells to zero pressure, though a cube keeps a shear stress of about 1 GPa, and aged them: it put a vacancy (neutral, and +2) or a proton at each O, or a hydride beside each metal atom, relaxed, undid that and relaxed again, and kept any form that was over 0.04 eV lower with no O–O or metal–metal bond. A wider search can still find lower ones. A sputtered or ALD film isn't made so, and its structure may differ.", "known_errors": "At 34 sites r²SCAN's search was repeated with twice the effort and another seed. Of their 60 forms, 49 kept their energy within 0.05 eV. Seven came out lower, by up to 0.4 eV (about 30% of r²SCAN's gap), and four higher, by up to 0.75. Forms in five compositions were relaxed again in cells eight times as large, in r²SCAN at the lower cutoff and with no new search. Some bare vacancies then gave their electrons to the band, and fell by 0.4 to 1.5 eV (30% of r²SCAN's gap or more), so the small cell can hold forms that a film wouldn't. They were all three neutral ones whose filled level lay within 0.3 eV of the conduction edge, three of 13 from there to 0.7, and seven of nine at +1 within 0.6, but none of 13 deeper forms. With electrons kept at the defect, 39 levels moved by 0.05 eV (root mean square; 4% of that gap), and 81 formation energies by 0.06, but 20 others, in which more than five atoms move over 0.5 Å, by 0.18 (15%). At the same structures, 16 r²SCAN levels differed in VASP by 0.04 eV, and 40 formation energies by 0.07 (root mean squares; 3 and 5% of the gap). From each method's conduction edge, 29 levels lay on average 0.57 eV higher in r²SCAN than in the RPA with G₀W₀'s edge, and 0.40 higher in HSE06 (19 and 14% of G₀W₀'s gap). DD-PBE0's and HISS's differed from the RPA's by 2 and 5% of it (root mean squares), though their gaps are 17% wider. Where the ionised vacancy barely stays at its site, how far it settles depends on the search. ", "lab_check": "We found no measured thermodynamic level or formation energy of this defect in an amorphous film, so those and their trends with composition are unchecked. In crystalline ZnO, each method makes the vacancy deep, with no stable +1 charge, as is observed. Its filled level's depth there was 32% (1.0 eV) less than its absorption peak's energy in HSE06, which misses our bar of 0.8 eV, and 9 to 11% less in DD-PBE0 and HISS. With no bar set, 53 neutral vacancies' filled levels in amorphous InGaZnO₄ were compared with the mean optical depths of states in two sorts of transistor, which were put down to vacancies only by comparison with DFT. On average HSE06's were 17 and 31% too shallow, DD-PBE0's 36 and 13% too deep, and HISS's within 15%. HSE06's gap of amorphous InGaZnO₄ is 21% under measured ones, and DD-PBE0's and HISS's are 8 to 9% over.", "cell": {"atoms": "In36 Ga18 Zn18 O99", "side_Å": 13.0, "film's_density_g/cm³": 6.1}, "site": "cell 4, site 159 (In4), an O that was chosen at random, apart from its cell's others", "that_O_in_the_perfect_film": {"its_metals_(and_how_many_O_each_has)": "In at 2.16 Å (5 O), In at 2.19 Å (6 O), In at 2.28 Å (5 O), In at 2.40 Å (6 O)", "Bader_charge_e": -1.28, "electron's_potential_energy_over_the_mean_at_O_eV": 0.22, "atoms_within_3.5_Å_xyz": "O 0.00 0.00 0.00; In 1.37 -1.56 0.59; In -1.78 -0.78 1.00; In 1.14 1.62 1.13; In 0.73 -0.40 -2.25; O 2.66 0.22 0.78; O 0.83 -2.40 -1.27; O 0.05 -1.85 2.21; O -0.04 3.00 0.13; O -1.34 -0.67 -2.63; Zn -2.52 0.71 -1.73; O 0.49 1.06 3.06; O -3.27 0.28 -0.05; O -2.27 -2.38 -0.40; O 1.22 1.62 -2.78"}, "cell's_gap_eV": {"r²SCAN": 1.24, "HSE06": 2.34, "DD-PBE0": 3.2, "HISS": 3.27, "HSE06, relaxed": 2.38}, "calculated_static_permittivity_in_the_correction": 13.8, "charges": [{"charge": "+2", "starting_structures": "28, of which 2 went to another place or bonding", "has_settled_at_another_O_site": {"its_metals_(and_how_many_O_each_has)": "Zn at 1.97 Å (5 O), In at 2.10 Å (5 O), In at 2.21 Å (5 O), In at 2.48 Å (5 O)", "Bader_charge_e": -1.28, "electron's_potential_energy_over_the_mean_at_O_eV": 0.32}, "from_the_chosen_site_Å": 2.78, "film's_change": {"furthest_move": "O by 2.70 Å", "move_over_0.5_Å": "9 O, 4 In and 1 Ga", "bonds_broken": "4 In–O and 2 Zn–O", "bonds_made": "5 In–O"}, "atoms_within_3.5_Å_xyz": "Zn 1.05 -0.70 1.66; O 0.38 -2.11 0.57; In -1.79 1.33 0.04; O 0.33 -0.50 -2.31; O 2.52 -0.32 0.45; O -2.58 -0.56 -0.56; In 2.16 -0.88 -1.53; In -1.51 -2.44 -0.15; O -0.44 2.83 0.80; O -1.52 1.35 -2.17; Ga 0.24 1.32 -2.78; O -2.12 0.91 2.12; O 1.42 2.35 -1.83; O 0.06 -0.48 3.29; In -1.93 -0.66 -2.82", "formation_energy_eV": {"r²SCAN": 2.25, "HSE06": 2.29, "DD-PBE0": 3.02, "HISS": 3.11, "HSE06, relaxed": 2.4}, "of_which_the_images'_correction_in_r²SCAN_eV": 0.41, "formation_energy_at_the_chosen_site,_before_it_settles_eV": {"r²SCAN": 2.77, "HSE06": 2.87, "DD-PBE0": 3.63, "HISS": 3.88, "HSE06, relaxed": 2.98}}, {"charge": "+1", "starting_structures": "4, of which 4 gave electrons to the conduction band", "no_form": "r²SCAN found none here, and the hybrids weren't tried."}, {"charge": "0", "starting_structures": "39, of which 13 gave electrons to the conduction band", "trapped_electrons": {"of_the_highest_filled_level": "In with 4 O has 20% (and gains 0.61 e), In with 4 O has 14% (and gains 0.41 e)", "closest_of_those_metals": "In–In at 2.91 Å, against 3.28 in the perfect film"}, "film's_change": {"furthest_move": "O by 0.64 Å", "move_over_0.5_Å": "2 O", "bonds_broken": "4 In–O and 1 Zn–O", "bonds_made": "1 In–O"}, "atoms_within_3.5_Å_xyz": "In 1.00 -1.43 0.74; In -1.85 -0.84 0.95; O 2.22 0.33 0.90; In 0.88 -0.53 -2.35; In 1.12 1.91 1.48; O 0.78 -2.38 -1.21; O -0.20 2.82 0.21; O -1.24 -0.65 -2.58; Zn -2.53 0.70 -1.75; O -3.32 0.25 -0.10; O 0.17 -2.05 2.63; O 1.24 1.54 -2.73; O -2.41 -2.44 -0.45; O 0.46 1.00 3.31", "trapped_electrons'_Kohn–Sham_level_eV": {"r²SCAN": -0.31, "HSE06": -0.79, "DD-PBE0": -1.55, "HISS": -1.23, "HSE06, relaxed": -0.93}, "formation_energy_eV": {"r²SCAN": 3.43, "HSE06": 3.0, "DD-PBE0": 3.04, "HISS": 3.25, "HSE06, relaxed": 3.0}}], "level_(+2/0)_from_the_conduction_edge_eV": {"r²SCAN": 0.59, "HSE06": 0.36, "DD-PBE0": 0.01, "HISS": 0.07, "HSE06, relaxed": 0.3}, "stable_charge_at_the_conduction_edge,_before_any_hop": {"r²SCAN": "+2", "HSE06": "+2", "DD-PBE0": "+2", "HISS": "+2", "HSE06, relaxed": "+2"}, "those_methods_agree_on_it": true, "levels_with_every_charge_at_the_chosen_site_eV": {"(+2/0)": {"r²SCAN": 0.33, "HSE06": 0.07, "DD-PBE0": -0.3, "HISS": -0.32, "HSE06, relaxed": 0.01}}, "notes": ["At charge +2, the film doesn't go back once the defect is undone, but in r²SCAN stays 0.18 eV over where it began.", "At charge 0, r²SCAN's search found a way under 0.2 eV high on which it gives electrons to the conduction band."], "note_on_the_runs": "A run of rough relaxations has up to four, with the time of all and the steps of the longest.", "run_times": ["rough r²SCAN relaxations of a search, in our DFT code, 36 runs (170 to 171 atoms): 51 to 879 s each on 8 vCPUs (AMD EPYC, Intel Xeon).", "relaxations with a learned potential, and not DFT, 2 runs (170 atoms): 4 to 9 s each on one shared H100.", "r²SCAN relaxation and single point, in our DFT code, 4 runs (170 to 171 atoms): 246 to 328 s each on 8 vCPUs (AMD EPYC, Intel Xeon).", "single points in HSE06, DD-PBE0, HISS, with the search for lower states, in our DFT code, 4 runs (170 to 171 atoms): 39 to 76 s each on one H200.", "HSE06 relaxation and single point, in our DFT code, 4 runs (170 to 171 atoms): 21 to 37 s each on one H200.", "rough r²SCAN relaxations of a search, in our DFT code (170 atoms): 296 s on 4 vCPUs (Intel Xeon).", "the molecule O₂ in each method, in our DFT code (2 atoms): 291 s on 8 vCPUs (AMD EPYC).", "r²SCAN force constants by finite differences, in our DFT code (171 atoms): 322 s on 8 vCPUs (AMD EPYC).", "r²SCAN relaxation and single point, in our DFT code (171 atoms): 14 s on one H200.", "single points in r²SCAN, HSE06, DD-PBE0, HISS, with the search for lower states, in our DFT code (171 atoms): 123 s on one H200.", "single points in HSE06, with the search for lower states, in our DFT code (171 atoms): 37 s on one H200."]}